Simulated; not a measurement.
{"series": "Loss of Cl from M(MeCp)Cl3 as a radical, in the gas", "what_changes": "the central atom, M", "about": "These values are gathered from the members' own records, and the series may have further members that aren't given here. A pair of members is compared in the methods that have both. The methods disagree on it if two put it in opposite orders, each by more than any stated margin, and it's otherwise too close to tell if one is within that margin. Signs are counted likewise. A percentage is null where the mean size is within the margin. Agreement between methods doesn't show that they're right.", "quantities": [{"quantity": "the reaction's enthalpy at 298 K, in kJ/mol", "methods_and_checks": ["Single points, in Gaussian bases, on PBE0-D3(BJ) structures, with shared vibrational and spin–orbit terms. CCSD(T) is in a triple-zeta basis, with MP2's correction to quadruple zeta. A member may never have been made. The check that follows covers only the members that are marked as within it. On 30 measured transition metals' bond enthalpies (nearly all to F, Cl or methyl, and none of them to Zr or Hf), ωB97M-V is off by a mean of 18 kJ/mol (4.8%), and passes the marks that were set beforehand."], "members": [{"member": "Ti(MeCp)Cl3", "note": "It's within the check.", "ωB97M-V": 333.9, "PBE0-D3(BJ)": 348.6, "r²SCAN-D4": 378.7, "ωB97M(2)": 363.6, "CCSD(T)": 357.8}, {"member": "Hf(MeCp)Cl3", "ωB97M-V": 490.5, "PBE0-D3(BJ)": 484.5, "r²SCAN-D4": 487.9, "ωB97M(2)": 489.9, "CCSD(T)": 486.7}], "agreement": {"margin": 4.0, "all methods": {"on_each_member's_sign": {"agree": 2, "disagree": 0}, "on_each_pair's_order": {"agree": 1, "disagree": 0}}, "PBE0-D3(BJ) against ωB97M-V": {"on_each_member's_sign": {"agree": 2, "disagree": 0}, "on_each_pair's_order": {"agree": 1, "disagree": 0}, "mean_difference": 4.35, "mean_absolute_difference_as_percent_of_the_mean_size": 2.5, "mean_absolute_difference_in_changes_between_members_as_percent_of_their_mean_size": 13.2}, "r²SCAN-D4 against ωB97M-V": {"on_each_member's_sign": {"agree": 2, "disagree": 0}, "on_each_pair's_order": {"agree": 1, "disagree": 0}, "mean_difference": 21.1, "mean_absolute_difference_as_percent_of_the_mean_size": 5.7, "mean_absolute_difference_in_changes_between_members_as_percent_of_their_mean_size": 30.3}, "ωB97M(2) against ωB97M-V": {"on_each_member's_sign": {"agree": 2, "disagree": 0}, "on_each_pair's_order": {"agree": 1, "disagree": 0}, "mean_difference": 14.6, "mean_absolute_difference_as_percent_of_the_mean_size": 3.7, "mean_absolute_difference_in_changes_between_members_as_percent_of_their_mean_size": 19.3}, "CCSD(T) against ωB97M-V": {"on_each_member's_sign": {"agree": 2, "disagree": 0}, "on_each_pair's_order": {"agree": 1, "disagree": 0}, "mean_difference": 10.1, "mean_absolute_difference_as_percent_of_the_mean_size": 3.4, "mean_absolute_difference_in_changes_between_members_as_percent_of_their_mean_size": 17.7}}}, {"quantity": "the length of the bond that breaks, in Å", "methods_and_checks": ["Relaxed in PBE0-D3(BJ), in the DFT code. On 33 measured gas-phase bond lengths, PBE0-D3(BJ) is off by a mean of 0.009 Å (0.5%), and passes the marks that were set beforehand."], "members": [{"member": "Ti(MeCp)Cl3", "PBE0-D3(BJ)": 2.219}, {"member": "Hf(MeCp)Cl3", "PBE0-D3(BJ)": 2.342}]}]}